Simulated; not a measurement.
{"formula": "Sc0.35In0.65NbO4", "space_group": "P2/c", "property": "random alloy", "of": {"alloy": "Sc1-xInxNbO4", "x": 0.65}, "method": {"name": "r²SCAN on a special quasirandom cell of 120 atoms, at 0 K and without the entropy of mixing; the gap is HSE06's without spin–orbit coupling, self-consistent on one k-point, plus what a dense mesh adds in the end members, and with degenerate band edges averaged", "program": "The DFT code, and icet 4.0 for the arrangement", "known_error": "In our tests on 35 oxides of early transition metals to which it gave over 4 eV, HSE06's gap was always wider than the measured one, mostly an edge of absorption, by 1.0 eV on average; in 15 alloys, mostly of tetrahedral semiconductors, its bowing was 0.2 eV off on average."}, "notes": ["A point with no name holds a band edge of an end member, and in the alloy may lie on a valley's slope.", "In our tests two codes' mixing energies differed by up to 1.3 meV per atom, which here would be 0.03 eV in the interaction parameter.", "The distances are means over each shared site's 6 nearest atoms.", "Our list of phases has no other structure of this formula, so none was compared.", "Coordinates of k are in the reciprocal axes of the conventional cell."], "values": {"band_gap_eV": 4.9, "band_gap_with_spin_orbit_eV": 4.9, "gap_type": "indirect", "valence_top_at": "near k = (0.31, 0, −0.26)", "conduction_bottom_at": "zone-boundary point k = (0, 0.5, 0)", "least_direct_gap_eV": 5.04, "gaps_to_the_conduction_edge_at_other_points_eV": {"near k = (0.04, 0.5, −0.13)": 4.94, "near k = (0.16, 0, 0.49)": 5.0, "near k = (0.07, 0, −0.35)": 5.08, "Γ": 5.1, "near k = (0.23, 0, −0.4)": 5.11, "near k = (0, 0.5, 0.33)": 5.14, "near k = (0.44, 0, 0.47)": 5.25, "near k = (0.49, 0.5, 0.25)": 5.4, "near k = (0.37, 0, 0.05)": 5.42}, "bowing_at_this_x_eV": 0.95, "end_members_gaps_in_this_structure_eV": {"ScNbO4": 5.13, "InNbO4": 4.81}, "mixing_energy_meV_per_atom": 2.3, "interaction_parameter_eV_per_shared_site": 0.06, "formation_energy_eV_per_atom": -2.805, "density_g_per_cm3": 5.73, "volume_Å3_per_atom": 11.94, "volume_above_vegards_law_percent": 0.0, "mean_nearest_neighbour_distances_Å": {"Sc–O": 2.13, "In–O": 2.17}}, "structure": {"cell": {"a": 4.847, "b": 5.759, "c": 5.132, "beta": 91.03}, "sites": [[{"Sc": 0.35, "In": 0.65}, "2e", 0, 0.1823, 0.25], ["Nb", "2f", 0.5, 0.6806, 0.25], ["O", "4g", 0.239, 0.1171, 0.5965], ["O", "4g", 0.2838, 0.3962, 0.0616]], "relaxed_in": "r²SCAN", "starting_structure": "one between the relaxed ScNbO4 and InNbO4, both begun in the structure of ScNbO4, which is a calculated one from the Materials Project"}, "ground_state": {"method": "r²SCAN", "program": "dft", "energy_above_hull_meV_per_atom": 2}, "notes_on_the_results": {"notes": ["The bowing is of the gap from near k = (0.31, 0, −0.26) to zone-boundary point k = (0, 0.5, 0), which is 5.56 eV in ScNbO4 and 4.88 in InNbO4.", "The structure is the supercell's average, in ScNbO4's symmetry, and the atoms lie up to 0.06 Å from its sites. A learned potential took the relaxation's first steps, and DFT finished it.", "The formation energy is relative to tetragonal In, hcp Sc (ferromagnetic in r²SCAN, unlike the real metal; the moments lower it by about 40 meV per atom), bcc Nb and O₂ molecules."]}, "run_times": {"this_property": ["r²SCAN single point, 7 runs (12 atoms): from 6 s (80 k-points) to 13 s (256 k-points) on 4 vCPUs, summing to 67 s.", "r²SCAN relaxation, 4 runs (12 atoms): from 8 s (48 k-points, 2 steps) to 13 s (72 k-points, 7 steps) on 4 vCPUs, summing to 43 s.", "r²SCAN relaxation (120 atoms, 2×2×2 k-mesh, 5 steps): 83 s on 16 vCPUs (AMD EPYC).", "r²SCAN single point with band energies, 7 runs (12 atoms): from 5 s (10 k-points, bands at 13 k-points) to 14 s (72 k-points, bands at 31 k-points) on 4 vCPUs, summing to 64 s.", "r²SCAN single point with band energies, 2 runs: 8 s (12 atoms, 72 k-points, bands at 149 k-points) and 61 s (120 atoms, 1 k-point, bands at 14 k-points) on 16 vCPUs (AMD EPYC).", "The learned potential PET-MAD, first guess at the structure, which DFT may not use (12 atoms): 18 s on 4 vCPUs (AMD EPYC).", "The learned potential PET-MAD, relaxations of the shaken end members, with the choice of their supercell (120 atoms): 76 s on 4 vCPUs (AMD EPYC).", "HSE06 single point with band energies, 4 runs (12 atoms, bands at 13 k-points): from 16 s (36 k-points) to 30 s (10 k-points) on 16 vCPUs (AMD EPYC), summing to 98 s.", "icet and the learned potential PET-MAD, search for a special quasirandom structure, and its relaxation to start DFT from (120 atoms): 69 s on 4 vCPUs (AMD EPYC).", "r²SCAN+SOC single point with band energies, 2 runs (12 atoms, 10 k-points, bands at 13 k-points): 10 to 11 s each on 4 vCPUs (AMD EPYC).", "HSE06 single point with unfolded bands (120 atoms, 1 k-point, bands at 13 k-points): 84 min on 16 vCPUs (AMD EPYC).", "Together these used 24 vCPU-hours.", "Its runs, timed or not, include those on its pure end members."]}}